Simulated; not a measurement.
{"formula": "Pb2V3O9", "space_group": "P1", "property": "refractive index and optical absorption", "method": {"name": "r²SCAN+U by independent particles, moved to HSE06's gap, without excitons, local fields, phonons or spin–orbit coupling", "program": "dft", "known_error": "We have no test on magnets, and in our tests on 54 other crystals with direct gaps over 1.2 eV, it missed the refractive index measured below the gap by 3% on average."}, "notes": ["In a magnet one shift for all transitions is crude, and those within an ion's own shell, which colour many such crystals, are missing. If p, d or f levels of Pb form a band edge, spin–orbit coupling mixes them, which can brighten a weak or forbidden transition, though not one that parity forbids, and can shrink the spread between polarisations.", "The onsets share the error of HSE06's gap. In our tests on seven magnetic oxides of Ti or V, HSE06's gap was 0.9 to 2.2 eV wider than the measured one.", "The remaining notes are on the crystal's structure and ground state.", "r²SCAN+U can choose the wrong magnetic order, or give one to a crystal that really has none.", "A U can give moments to a compound with one d electron that really has none, as it does the metal SrVO₃, and VO₂, whose ions really pair."], "values": {"refractive_index_at_long_wavelengths": 2.21, "electronic_permittivity": 4.88, "refractive_index_at_589_nm": 2.28, "refractive_index_at_589_nm_by_polarisation": {"at 21° from a": 2.26, "at 49° from c": 2.27, "at 41° from c": 2.31}, "birefringence_at_long_wavelengths": 0.045, "birefringence_at_589_nm": 0.051, "abbe_number": 23, "onset_of_direct_absorption_at_1_per_μm_eV": 3.7, "onset_above_band_gap_eV": 0.68, "onset_of_direct_absorption_at_10_per_μm_eV": 4.86, "direct_absorption_at_589_nm_per_μm": 0, "efficiency_of_an_ideal_solar_cell_0.5_μm_thick_by_direct_absorption_percent": 1.4}, "structure": {"cell": {"a": 6.998, "b": 7.432, "c": 8.976, "alpha": 101.89, "beta": 103.27, "gamma": 116.12}, "sites": [["Pb", "1a", 0, 0, 0], ["Pb", "1a", 0.2332, 0.7165, 0.3355], ["Pb", "1a", 0.5862, 0.56, 0.1478], ["Pb", "1a", 0.817, 0.2656, 0.4792], ["V", "1a", 0.2634, 0.2267, 0.4022], ["V", "1a", 0.4053, 0.6627, 0.7296], ["V", "1a", 0.4149, 0.1733, 0.7514], ["V", "1a", 0.5569, 0.043, 0.0783], ["V", "1a", 0.8208, 0.7858, 0.5618], ["V", "1a", 1.0028, 0.4829, 0.9197], ["O", "1a", 0.0766, 0.023, 0.6564], ["O", "1a", 0.1165, 0.541, 0.7713], ["O", "1a", 0.195, 0.4681, 0.068], ["O", "1a", 0.23, 0.4302, 0.5124], ["O", "1a", 0.3892, 0.3135, 0.2745], ["O", "1a", 0.3812, 0.8487, 0.6691], ["O", "1a", 0.3873, 0.1078, 0.9503], ["O", "1a", 0.4276, 0.1573, 0.5309], ["O", "1a", 0.4512, 0.4145, 0.8135], ["O", "1a", 0.4373, 0.9556, 0.209], ["O", "1a", 0.5871, 0.8381, 0.9655], ["O", "1a", 0.6266, 0.7984, 0.4132], ["O", "1a", 0.7035, 0.7221, 0.707], ["O", "1a", 0.7428, 0.2498, 0.8276], ["O", "1a", 0.812, 0.2618, 0.1935], ["O", "1a", 0.867, 0.5977, 0.4632], ["O", "1a", 0.9625, 0.6748, 0.0192], ["O", "1a", 1.0086, 1.0069, 0.2853]], "relaxed_in": "r²SCAN+U (U = 1 eV on V)", "starting_structure": "a measured one from the Crystallography Open Database"}, "ground_state": {"method": "r²SCAN+U", "program": "dft", "energy_above_hull_meV_per_atom": 2, "magnetic_order": "antiferromagnetic"}, "notes_on_the_results": {"notes": ["Every transition is moved up by 1.45 eV, which makes the least direct gap 3.02 eV, as in HSE06. That is also its band gap.", "The transition across r²SCAN+U's least direct gap is forbidden or nearly so: its Kane energy 2|p|²/m is under 0.01 eV. The first transition at that point whose mean Kane energy is 1 eV or more lies 2.71 eV higher.", "Direct absorption that is under 1 per μm, but can still matter in a thick piece, begins at the least direct gap of 3.02 eV.", "Some polarisation reaches 1 per μm at 3.54 eV, and at 3.83 eV all of them do, a spread of 0.29 eV. The first polarisation lies at 47° from c and the last at 12° from b, 84° apart. In between, the strongest absorption falls back to 0.98 per μm, at 3.64 eV.", "Up to 10 eV, the mean ε₂, smoothed, has peaks of 0.85 at 4.3 eV and 8.0 at 8.8 eV.", "Sunlight (AM1.5G) offers 1.8 mA/cm² above the band gap of 3.02 eV, of which a film 500 nm thick on a mirror, with no reflection at its front, absorbs 0.6. With only the radiative loss of a perfect absorber with that gap, a film's efficiency would be 1.4%."]}, "run_times": {"this_property": ["HSE06 single point with band energies (56 atoms, 8 k-points, bands at 4 k-points, spin-polarised): 2.9 min on 32 vCPUs (AMD EPYC).", "r²SCAN+U single point with independent-particle optics, 2 runs (56 atoms, 48 k-points, spin-polarised): 9.3 min (1 k-point for the optics, 139 empty bands) and 55 min (224 empty bands) on 16 vCPUs (AMD EPYC).", "Together these used 19 vCPU-hours."]}}